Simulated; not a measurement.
{"formula": "ZnSiAsP", "space_group": "Cc", "property": "Seebeck coefficient against doping and temperature", "of": {"carriers": "electrons"}, "method": {"name": "Boltzmann equation at a constant relaxation time, on r²SCAN's bands with spin–orbit coupling", "program": "The DFT code and BoltzTraP2 26.3.1", "known_error": "In our only tests with gaps over 1 eV in r²SCAN, on three oxides and TiCoSb, whose gaps reach 2.2 eV, it fell short of all 14 measured coefficients, typically by a third."}, "notes": ["BoltzTraP2 interpolated the bands from 611 k-points that symmetry leaves distinct, and misses further points near the edges by about 2 meV.", "Each mass is that of one parabolic band with as many electrons and the same conductivity or Seebeck coefficient.", "The values without an axis are for grains of all orientations side by side. In so low a symmetry the axes are the conductivity's principal ones, which are found anew at each doping and temperature.", "While one sign of carrier conducts, the coefficient depends on how the relaxation time changes with energy, and not on its length. The second set of values has scattering in proportion to the density of states, which in doped crystals missed measurements by more, nearly always falling short, and sometimes had the wrong sign.", "Doping only moves the Fermi level in the static crystal's bands, which is crude at 10²¹ per cm³. Phonon drag and polarons are left out, and whether the crystal can be so doped or so heated isn't calculated.", "The remaining notes are on the crystal's structure and ground state.", "The gap in r²SCAN is typically 20 to 30% too narrow, by our tests."], "caution": "Some of these results are doubtful; see the notes after them.", "structure": {"cell": {"a": 7.771, "b": 7.766, "c": 6.576, "beta": 125.75}, "sites": [["Zn", "4a", 0, 0.1338, 0], ["Si", "4a", 0.0137, 0.3803, 0.4998], ["As", "4a", 0.1403, 0.1307, 0.7499], ["P", "4a", 0.1256, 0.3842, 0.2502]], "relaxed_in": "r²SCAN", "starting_structure": "a calculated one from the Open Quantum Materials Database"}, "values": {"net_doping_per_cm3": [1e+18, 1e+19, 1e+20, 1e+21], "seebeck_coefficient_microvolt_per_K": {"300 K": [-435, -252, -122, -34], "600 K": [-572, -377, -199, -70], "900 K": [-641, -444, -255, -107]}, "seebeck_coefficient_with_scattering_by_density_of_states_microvolt_per_K": {"300 K": [-338, -153, -52, -11], "600 K": [-459, -266, -113, -28], "900 K": [-537, -342, -165, -47]}, "seebeck_coefficient_by_axis_microvolt_per_K": {"best conducting": {"300 K": [-423, -239, -113, -33], "600 K": [-559, -364, -191, -69], "900 K": [-633, -436, -250, -106]}, "second": {"300 K": [-423, -239, -111, -36], "600 K": [-557, -362, -188, -74], "900 K": [-631, -435, -248, -110]}, "third": {"300 K": [-512, -327, -154, -34], "600 K": [-620, -421, -224, -68], "900 K": [-664, -466, -269, -103]}}, "conductivity_over_relaxation_time_1e18_per_ohm_m_s": {"300 K": [0.077, 0.76, 7.4, 57], "600 K": [0.072, 0.72, 6.9, 55], "900 K": [0.066, 0.66, 6.4, 54]}, "conductivity_over_relaxation_time_by_axis_1e18_per_ohm_m_s": {"best conducting": {"300 K": [0.1, 0.99, 8.6, 61], "600 K": [0.084, 0.83, 7.7, 59], "900 K": [0.074, 0.73, 7.0, 57]}, "second": {"300 K": [0.098, 0.96, 8.2, 55], "600 K": [0.081, 0.8, 7.3, 55], "900 K": [0.07, 0.7, 6.6, 54]}, "third": {"300 K": [0.031, 0.35, 5.5, 54], "600 K": [0.05, 0.51, 5.7, 52], "900 K": [0.054, 0.54, 5.6, 50]}}, "undoped_seebeck_coefficient_microvolt_per_K": {"900 K": -98}, "undoped_seebeck_coefficient_with_scattering_by_density_of_states_microvolt_per_K": {"900 K": -57}, "undoped_seebeck_coefficient_by_axis_microvolt_per_K": {"best conducting": {"900 K": -18}, "second": {"900 K": -160}, "third": {"900 K": -126}}, "undoped_conductivity_over_relaxation_time_1e18_per_ohm_m_s": {"900 K": 0.0013}, "undoped_conductivity_over_relaxation_time_by_axis_1e18_per_ohm_m_s": {"best conducting": {"900 K": 0.0014}, "second": {"900 K": 0.0013}, "third": {"900 K": 0.0011}}, "undoped_carriers_of_each_sign_per_cm3": {"900 K": 1.1e+16}, "fermi_level_above_the_conduction_band_bottom_eV": {"300 K": [-0.05, 0.01, 0.11, 0.34], "600 K": [-0.19, -0.06, 0.08, 0.33], "900 K": [-0.35, -0.17, 0.03, 0.31]}, "conductivity_mass_in_electron_masses": {"300 K": [0.37, 0.37, 0.38, 0.5], "600 K": [0.39, 0.39, 0.41, 0.51], "900 K": [0.43, 0.43, 0.44, 0.53]}, "seebeck_mass_in_electron_masses": {"300 K": [0.63, 0.69, 0.99, 1.1], "600 K": [0.92, 0.94, 1.0, 1.2], "900 K": [1.0, 1.1, 1.1, 1.3]}, "highest_power_factor_over_relaxation_time_1e10_W_per_m_K2_s": {"300 K": 11, "600 K": 32, "900 K": 61}, "doping_at_that_power_factor_per_cm3": {"300 K": 1e+20, "600 K": 3e+20, "900 K": 1e+21}, "seebeck_coefficient_at_that_power_factor_microvolt_per_K": {"300 K": -108, "600 K": -129, "900 K": -107}, "gap_of_these_bands_eV": 1.4}, "ground_state": {"method": "r²SCAN", "program": "dft", "energy_above_hull_meV_per_atom": 4, "magnetic_order": "none"}, "notes_on_the_results": {"notes": ["The bands have a gap of 1.40 eV, against a gap of 1.42 eV without spin–orbit coupling.", "Within 0.3 eV of their bottom, the conduction bands have minima at Γ (one valley) and at a point near k = (0.14, 0.14, 0.43) (4 valleys, 0.07 eV higher). Here k is in the reciprocal axes of the conventional cell. Valleys with a barrier of under 15 meV between them count as one.", "The undoped values hang on the gap, and the coefficient above all on the assumption that electrons and holes have the same relaxation time. At 900 K they hold only for a perfect crystal, since a real one's defects can outnumber so few carriers. At 300 and 600 K the gap is too wide for the sums to give them.", "The highest power factor is sought among the dopings of 10¹⁷ to 10²¹ per cm³ that give the coefficient the carriers' own sign, and leave the Fermi level within 0.5 eV of the gap. At 900 K it is still rising at one of those limits."]}, "run_times": {"this_property": ["r²SCAN+SOC single point with band energies, 4 runs (8 atoms, 60 k-points): from 14 s (bands at 31 k-points) to 53 s (bands at 269 k-points) on 16 vCPUs (AMD EPYC), summing to 1.9 min.", "BoltzTraP2, band interpolation and Boltzmann transport (8 atoms, 16 bands, 611 irreducible k-points): 41 s on 4 vCPUs (AMD EPYC).", "BoltzTraP2, band interpolation and search for valleys (8 atoms, 16 bands, 611 irreducible k-points): 35 s on 4 vCPUs (AMD EPYC).", "Together these used 35 vCPU-minutes."]}}